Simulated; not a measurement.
{"formula": "CsRb2FeCl5", "space_group": "I4/mcm", "property": "refractive index and optical absorption", "method": {"name": "r²SCAN+U+rVV10 by independent particles, moved to HSE06's gap, without excitons, local fields, phonons or spin–orbit coupling", "program": "dft", "known_error": "We have no test on magnets, and in our tests on 54 other crystals with direct gaps over 1.2 eV, it missed the refractive index measured below the gap by 3% on average."}, "notes": ["In a magnet one shift for all transitions is crude, and those within an ion's own shell, which colour many such crystals, are missing.", "The onsets share the error of HSE06's gap. In our tests on 44 magnetic insulators of 3d metals, HSE06 missed the measured gap, mostly an edge of absorption, by 0.7 eV on average, and was usually too wide.", "Coordinates of k are in the reciprocal axes of the conventional cell.", "The remaining notes are on the crystal's structure and ground state.", "In our tests on five chlorides and bromides, the gap in r²SCAN with a U was up to 1.5 eV too narrow.", "r²SCAN+U+rVV10 can choose the wrong magnetic order, or give one to a crystal that really has none."], "caution": "Some of these results are doubtful; see the notes after them.", "structure": {"cell": {"a": 8.741, "c": 14.468}, "sites": [["Cs", "4a", 0, 0, 0.25], ["Rb", "8h", 0.1611, 0.6611, 0], ["Fe", "4b", 0, 0.5, 0.25], ["Cl", "4c", 0, 0, 0], ["Cl", "16l", 0.1445, 0.6445, 0.3512]], "relaxed_in": "r²SCAN+U+rVV10 (U = 2.5 eV on Fe)", "starting_structure": "a calculated one from the Alexandria database"}, "values": {"refractive_index_at_long_wavelengths": 1.65, "electronic_permittivity": 2.72, "refractive_index_at_589_nm": 1.67, "refractive_index_at_589_nm_by_polarisation": {"across c": 1.67, "along c": 1.68}, "birefringence_at_long_wavelengths": 0.005, "birefringence_at_589_nm": 0.005, "abbe_number": 42, "onset_of_direct_absorption_at_1_per_μm_eV": 4.07, "onset_above_band_gap_eV": 0.38, "onset_of_direct_absorption_at_10_per_μm_eV": 5.58, "direct_absorption_at_589_nm_per_μm": 0, "efficiency_of_an_ideal_solar_cell_0.5_μm_thick_by_direct_absorption_percent": 0.0}, "ground_state": {"method": "r²SCAN+U+rVV10", "program": "dft", "energy_above_hull_meV_per_atom": 6, "magnetic_order": "antiferromagnetic", "kind_of_order_is_decided_in_this_method": false}, "notes_on_the_results": {"notes": ["Every transition is moved up by 0.72 eV, which makes the least direct gap 3.70 eV, as in HSE06. That is also its band gap, to within 0.02 eV.", "The transition across r²SCAN+U+rVV10's least direct gap, at the zone-boundary point k = (0.5, 0.5, 0), is forbidden or nearly so: its Kane energy 2|p|²/m is under 0.01 eV. No transition at that point up to 3.0 eV higher has a mean Kane energy of 1 eV.", "Direct absorption that is under 1 per μm, but can still matter in a thick piece, begins at the least direct gap of 3.70 eV.", "Some polarisation reaches 1 per μm at 4.06 eV, but from 4.19 to 4.89 eV none does, and only at 4.94 eV do they all. By axis, it is first reached at 4.06 eV across c and 4.89 eV along c. In between, the strongest absorption falls back to 0.00 per μm, at 4.33 eV.", "Up to 11 eV, the mean ε₂, smoothed by 0.1 eV, has 6 peaks, of which the lowest in energy and the most prominent are 0.18 at 4.1 eV, 1.0 at 6.2 eV, 2.2 at 8.2 eV and 4.1 at 9.2 eV.", "A weaker band lies below the main absorption, and the onset at 1 per μm may be either's.", "The remaining notes are on the crystal's structure and ground state.", "The magnetic order is undecided, since the lowest states are too close to rank with confidence.", "The gap depends on the order: in r²SCAN+U+rVV10 and on the same k-points, another state, with a net moment of 4.0 μB per formula unit, has a gap that is 0.08 eV narrower."]}, "run_times": {"this_property": ["HSE06 single point with band energies (18 atoms, 16 k-points, bands at 2 k-points, spin-polarised): 1.7 min on 16 vCPUs (Intel Xeon).", "r²SCAN+U+rVV10 single point with independent-particle optics (18 atoms, 75 k-points, 185 bands, k·p interpolation between the k-points, spin-polarised): 82 s on 16 vCPUs (Intel Xeon).", "r²SCAN+U+rVV10 single point with independent-particle optics (18 atoms, 75 k-points, 1 k-point for the optics, 51 empty bands, spin-polarised): 90 s on 16 vCPUs (Intel Xeon).", "Together these used 73 vCPU-minutes."]}}